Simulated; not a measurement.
{"formula": "CaNi5Ga7", "space_group": "Imm2", "property": "Bader charges", "method": {"name": "r²SCAN, with Bader's analysis of the density", "program": "our DFT code", "known_error": "In our tests on over 100 crystals, our DFT code's and VASP's mean charges of an element differed by 0.01 e in the median, and by about 0.3 e at most, in perchlorates, where our DFT code's match a calculation with all the electrons."}, "notes": ["Sites are numbered by element in the order of the structure's list, and are given only where an element's atoms differ by 0.05 e or more.", "A Bader charge is not an oxidation state: in a salt it's usually smaller, and in an alloy it also counts how the atoms share the space.", "Our own script averages the atoms' charges, and gives any maximum of the density on a bond between two like atoms of a non-metal or metalloid to those atoms.", "Electrons between the atoms, as in an electride, count as an atom's unless the density has a maximum there."], "structure": {"cell": {"a": 5.036, "b": 8.581, "c": 8.35}, "sites": [["Ca", "2a", 0, 0, 0], ["Ni", "2b", 0, 0.5, 0.2682], ["Ni", "8e", 0.2461, 0.2591, 0.7523], ["Ga", "2a", 0, 0, 0.3536], ["Ga", "2a", 0, 0, 0.6622], ["Ga", "2b", 0, 0.5, 0.7373], ["Ga", "4d", 0, 0.2975, 0.4908], ["Ga", "4d", 0, 0.3428, 0.02]], "relaxed_in": "r²SCAN", "starting_structure": "a calculated one from the Alexandria database"}, "values": {"mean_charges_e": {"Ca": 1.33, "Ni": -0.39, "Ga": 0.09}, "charges_of_unlike_sites_e": {"Ni1": -0.35, "Ni2": -0.4, "Ga1": 0.05, "Ga2": 0.09, "Ga3": 0.05, "Ga4": 0.07, "Ga5": 0.13}, "mean_basin_volumes_Å3": {"Ca": 12.2, "Ni": 13.2, "Ga": 14.6}}, "ground_state": {"method": "r²SCAN", "program": "our DFT code", "energy_above_hull_meV_per_atom": 59, "magnetic_order": "none"}, "run_times": {"this_property": ["Our DFT code, r²SCAN single point with Bader charges (13 atoms, 500 k-points): 27 s on 16 vCPUs (AMD EPYC)."]}}